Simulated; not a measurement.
{"formula": "Cu5ZnAl2", "space_group": "P4/mmm", "property": "electric field gradients and quadrupole couplings", "method": {"name": "r²SCAN", "program": "dft", "known_error": "In our tests on 74 crystals, 83 quadrupole couplings of various elements lay typically 10% from the measured ones, and within 25% four times in five, though small ones can be far off."}, "notes": ["The gradients are for atoms at rest. Vzz is the tensor's principal value of largest size. A coupling is the size of eQVzz/h, for the isotope's tabulated quadrupole moment Q (Stone, IAEA, INDC(NDS)-0833, 2021). A site's number counts its element's sites in the structure's order."], "caution": "Some of these results are doubtful; see the notes after them.", "values": {"sites": {"Cu1": {"Vzz_1e21_V_per_m2": 0.22, "asymmetry": 0.0, "Vzz_axis": "along c", "isotope": "63Cu", "quadrupole_coupling_size_MHz": 1.15, "highest_NQR_line_MHz": 0.575}, "Cu2": {"Vzz_1e21_V_per_m2": 1.1, "asymmetry": 0.76, "Vzz_axis": "at right angles to c", "isotope": "63Cu", "quadrupole_coupling_size_MHz": 5.86, "highest_NQR_line_MHz": 3.2}, "Zn": {"Vzz_1e21_V_per_m2": -0.26, "asymmetry": 0.0, "isotope": "67Zn", "quadrupole_coupling_size_MHz": 0.769, "highest_NQR_line_MHz": 0.231}, "Al1": {"Vzz_1e21_V_per_m2": -0.42, "asymmetry": 0.0, "isotope": "27Al", "quadrupole_coupling_size_MHz": 1.49, "highest_NQR_line_MHz": 0.447}, "Al2": {"Vzz_1e21_V_per_m2": 0.3, "asymmetry": 0.0, "isotope": "27Al", "quadrupole_coupling_size_MHz": 1.07, "highest_NQR_line_MHz": 0.32}}}, "structure": {"cell": {"a": 4.133, "c": 5.787}, "sites": [["Cu", "1a", 0, 0, 0], ["Cu", "4i", 0, 0.5, 0.2473], ["Zn", "1d", 0.5, 0.5, 0.5], ["Al", "1b", 0, 0, 0.5], ["Al", "1c", 0.5, 0.5, 0]], "relaxed_in": "r²SCAN", "starting_structure": "a calculated one from the Open Quantum Materials Database"}, "ground_state": {"method": "r²SCAN", "program": "dft", "energy_above_hull_meV_per_atom": 26, "magnetic_order": "none"}, "notes_on_the_results": {"notes": ["At Cu1, a coarser mesh of k-points changes the gradient by 11%.", "By Löwdin's projections, Cu1's d orbitals hold 9.76 electrons, and dxy + dx²−y² − (dxz + dyz)/2 − dz² is 0.00, with z along the axis of Vzz; Cu2's d orbitals hold 9.76 electrons, and dxy + dx²−y² − (dxz + dyz)/2 − dz² is 0.00, with z along the axis of Vzz. These counts move charge from anions to cations, so they compare only between sites with like neighbours, and to about 0.03 electron. A positive imbalance makes Vzz more positive, but uneven p orbitals, which aren't counted, often outweigh it.", "At Zn, Al1 and Al2, a coarser mesh of k-points may change the gradient by up to a quarter, or by 0.04 × 10²¹ V/m² where it is small."]}, "run_times": {"this_property": ["r²SCAN single point with electric field gradients (8 atoms, 3,920 k-points): 16 s on 16 vCPUs (AMD EPYC).", "r²SCAN single point with electric field gradients (8 atoms, 1,936 k-points): 30 s on 4 vCPUs (AMD EPYC).", "r²SCAN single point (8 atoms, 864 k-points): 24 s on 4 vCPUs (AMD EPYC).", "Together these used 7.9 vCPU-minutes."]}}